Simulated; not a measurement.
{"formula": "Cs2RuCl6", "space_group": "Fm-3m", "property": "magnetic ground state among collinear orders", "method": {"name": "r²SCAN+rVV10", "program": "dft", "known_error": "On insulators without a U in our tests, it told rightly whether a magnet has a net moment or is an antiferromagnet in 124 of 135, missed measured ordered moments by 0.4 μB on average, and gave an order to 9 of 22 that really have none. Its competing phases and elements may have used one too. Put on one zero, their energies agreed within 0.13 meV per atom in nine of ten, but about one magnetic run in fifty ended in another state."}, "notes": ["The moments are spins alone, and a site's is that within a sphere whose radius is about 0.4 of its atom's shortest bond. That holds only a third to three quarters of a 4d or 5d ion's spin.", "Without a U, the gap in r²SCAN+rVV10 of a compound with moments on an open d shell can be several times too narrow."], "caution": "Some of these results are doubtful; see the notes after them.", "structure": {"cell": {"a": 10.119}, "sites": [["Cs", "8c", 0.25, 0.25, 0.25], ["Ru", "4a", 0, 0, 0], ["Cl", "24e", 0.2316, 0, 0]], "relaxed_in": "r²SCAN+rVV10", "starting_structure": "a calculated one from the Materials Cloud three-dimensional crystals database, as copied in the data set Massive Atomic Diversity"}, "values": {"magnetic_order": "antiferromagnetic", "kind_of_order_is_decided_in_this_method": true, "net_moment_μB_per_formula_unit": 0.0, "site_moments_μB": {"Ru": [1.35, -1.35], "Cl": [0.05, -0.05, 0.03, -0.03]}, "list_of_orders": [{"order": "parallel spins", "energy_meV_per_magnetic_atom": 0}, {"order": "the ground state's order (spins opposed in half of the Ru–Ru pairs at 7.15 Å)", "energy_meV_per_magnetic_atom": 1.2}, {"order": "spins opposed in 2/3 of the Ru–Ru pairs at 7.15 Å", "energy_meV_per_magnetic_atom": 2.5}]}, "ground_state": {"method": "r²SCAN+rVV10", "program": "dft", "energy_above_hull_meV_per_atom": 0}, "notes_on_the_results": {"notes": ["By their coarse meshes of k-points, the list's energies can be several meV off.", "Spins are opposed in half of the Ru–Ru pairs at 7.16 Å and in all at 10.12 Å. The spins form alternating (111) layers, 5.8 Å apart.", "This is the lowest state found from 11 collinear starts. The list's distances and energies, per Ru, are from rougher runs with fewer k-points, on one structure close to the final one. With the two compared states relaxed and with the full k-points, this state lies 1.9 meV per Ru below parallel spins.", "The starting structure's symmetry leaves electrons in a partly filled degenerate level, so strains that split it were tried too, and led to this state. Parallel spins weren't found with the same distortion, so the small difference between the two may hold more than a coupling of the spins.", "A distortion to a lower symmetry strains the crystal by up to 1.3% and shifts atoms by up to 0.02 Å, which is averaged out in the structure that is given.", "The ground state leaves out spin–orbit coupling, which is strong on Ru, and can change or remove the moments, and with them the order and any gap."]}}